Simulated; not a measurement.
{"formula": "As2Se2S", "space_group": "R-3m", "property": "electric field gradients and quadrupole couplings", "method": {"name": "r²SCAN+rVV10", "program": "dft", "known_error": "In our tests on 74 crystals, 83 quadrupole couplings of various elements lay typically 10% from the measured ones, and within 25% four times in five, though small ones can be far off."}, "notes": ["The gradients are for atoms at rest. Vzz is the tensor's principal value of largest size. A coupling is the size of eQVzz/h, for the isotope's tabulated quadrupole moment Q (Stone, IAEA, INDC(NDS)-0833, 2021)."], "caution": "The crystal's structure or ground state is in some doubt; see the notes after the results.", "values": {"sites": {"As": {"Vzz_1e21_V_per_m2": -0.088, "asymmetry": 0.0, "Vzz_axis": "along c", "isotope": "75As", "quadrupole_coupling_size_MHz": 0.659, "highest_NQR_line_MHz": 0.33}, "Se": {"Vzz_1e21_V_per_m2": -4.51, "asymmetry": 0.0}, "S": {"Vzz_1e21_V_per_m2": 2.99, "asymmetry": 0.0, "isotope": "33S", "quadrupole_coupling_size_MHz": 5.01, "highest_NQR_line_MHz": 2.51}}}, "structure": {"cell": {"a": 3.718, "c": 27.74}, "sites": [["As", "6c", 0, 0, 0.3924], ["Se", "6c", 0, 0, 0.2212], ["S", "3a", 0, 0, 0]], "relaxed_in": "r²SCAN+rVV10", "starting_structure": "a calculated one from the Alexandria database"}, "ground_state": {"method": "r²SCAN+rVV10", "program": "dft", "energy_above_hull_meV_per_atom": 46, "magnetic_order": "none"}, "notes_on_the_results": {"notes": ["By Löwdin's projections, As's p orbital along the axis of Vzz holds 0.90 electrons, and the two across it 0.90 each on average. These counts move charge from anions to cations, so they compare only between sites with like neighbours, and to about 0.03 electron. In our tests an imbalance of under 0.2 electron followed the gradient poorly.", "The remaining notes are on the crystal's structure and ground state.", "Another structure of this formula, one from our own calculations in space group P1, lies 44 meV per atom below the crystal.", "At its size, the gap in r²SCAN+rVV10 is typically 20 to 40% too narrow, by our tests, and can be under half the real one."]}, "run_times": {"this_property": ["r²SCAN+rVV10 single point with electric field gradients (5 atoms, 432 k-points): 9 s on 4 vCPUs (AMD EPYC).", "r²SCAN+rVV10 single point (5 atoms, 432 k-points): 8 s on 4 vCPUs (AMD EPYC).", "Together these used 68 vCPU-seconds."]}}